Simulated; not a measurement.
{"formula": "CsV5Se8", "space_group": "C2/m", "property": "orbital make-up of the electronic states", "method": {"name": "r²SCAN, with Löwdin's projections of the states", "program": "our DFT code", "known_error": "In our tests on 61 crystals, our DFT code and VASP agreed within 0.05 eV on a centre and 1 point on a share nine times in ten, but another choice of orbitals often changes a share by 10 to 60% of itself, and typically moves a centre by 0.1 eV, or by 0.3 for an early metal's d and 0.7 for a metal's p."}, "notes": ["Our DFT code projects the states on free atoms' orbitals, made orthogonal by Löwdin's method, and our own script averages over energy, so counts and shares are approximate.", "A shell's centre is the mean energy of the middle 80% of its filled states, over all its element's atoms, and its marks are the means around their 10% and 90% points. Its count includes its share of the bonds, so a formally empty shell has one too.", "Energies are from the Fermi level, and states are counted down to −17 eV. A shell may have gaps between its marks, so its centre is a mean and needn't be a level. Weight in a distant band can pull a mark far out, and the centre too.", "Densities of states are of both spins, and are converged to about 5%, except beside narrow peaks and in dips. Those at the Fermi level are averaged over about 0.1 eV, so beside a steep edge they take in its tail.", "The empty d shell of Cs isn't projected on, though those of Ca, Sr and Ba are. So the other atoms' figures take in part of that weight, and can read up to about a fifth higher than they would beside one of those three.", "The rest of the states lies in shells that aren't named, such as most elements' outer s, or in no orbital, as between the atoms. Most metals' empty p shells aren't projected on, so their neighbours' counts and shares take in part of that weight.", "These states are calculated without spin–orbit coupling, which would split Cs 5p and Se 4p.", "The remaining notes are on the crystal's structure and ground state.", "Without a U, r²SCAN can turn an insulating sulfide or selenide with moments into a metal, as r²SCAN did GaV₄S₈ in our tests, though most such metals had no gap in HSE06 either.", "r²SCAN can give a metal moments that are too large, or that the real one lacks, and can choose the wrong order.", "r²SCAN's large moments on V made several metals' volumes over 5% too large in our tests."], "values": {"filled_shells": {"Cs 5p": {"electrons_per_atom": 6.0, "centre_eV": -9.02, "lower_mark_eV": -9.7, "upper_mark_eV": -8.4}, "V 3d": {"electrons_per_atom": 3.7, "centre_eV": -2.05, "lower_mark_eV": -4.9, "upper_mark_eV": -0.5}, "Se 4p": {"electrons_per_atom": 4.7, "centre_eV": -3.33, "lower_mark_eV": -5.2, "upper_mark_eV": -1.6}}, "states_at_the_fermi_level_per_eV_per_atom": 0.22, "mean_states_per_eV_per_atom_in_ranges_from_the_fermi_level": {"−1.5 to 0 eV": 0.56, "−0.3 to 0 eV": 0.21, "0 to 0.3 eV": 0.7, "0 to 1.5 eV": 0.47}, "shares_at_the_fermi_level_percent": {"V 3d": 73, "Se 4p": 23, "the rest": 3}, "states_at_the_fermi_level_per_eV_per_atom_of_its_element": {"V 3d": 0.45, "Se 4p": 0.089}}, "structure": {"cell": {"a": 18.707, "b": 3.689, "c": 9.27, "beta": 103.65}, "sites": [["Cs", "2a", 0, 0, 0], ["V", "2d", 0, 0.5, 0.5], ["V", "4i", 0.1525, 0, 0.4959], ["V", "4i", 0.2063, 0, 0.8363], ["Se", "4i", 0.0713, 0, 0.6677], ["Se", "4i", 0.2605, 0, 0.3473], ["Se", "4i", 0.3321, 0, 0.0105], ["Se", "4i", 0.4101, 0, 0.6675]], "relaxed_in": "r²SCAN", "starting_structure": "a calculated one from the Materials Project"}, "ground_state": {"method": "r²SCAN", "program": "our DFT code", "energy_above_hull_meV_per_atom": 4, "magnetic_order": "ferromagnetic"}, "notes_on_the_results": {"notes": ["Within 1.5 eV of the Fermi level the density of states, per eV and atom and averaged over about 0.1 eV, is highest (0.90) at −0.95 eV. It stays above half of that from −1.28 to −0.38 eV. Within 1.5 eV of the Fermi level it is lowest (0.13) at +0.80 eV."]}, "run_times": {"this_property": ["Our DFT code, r²SCAN single point with density of states (14 atoms, 400 k-points, 2,592-point k-mesh for the density of states, spin-polarised): 4.8 min on 16 vCPUs (AMD EPYC)."]}}